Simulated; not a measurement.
{"formula": "MgZrTi2N", "space_group": "P4/mmm", "property": "optical response and colour of a metal", "method": {"name": "r²SCAN", "program": "dft", "known_error": "In our tests on 21 metals, its reflectance near 633 nm missed the measured one by 4 percentage points in the median, but by 19 to 28 in copper, TiN and AuAl₂, and in an earlier test by 38 in VN."}, "notes": ["The spectrum is that of independent particles, without local fields or spin–orbit coupling. The free electrons' damping isn't calculated, but taken as 0.1 eV. The transitions between bands are smeared by 0.1 eV, and their lifetimes, which would smooth peaks and dips, are left out.", "A reflectance is a flat surface's at normal incidence, and the colour is that of its mirror reflection in daylight. They and ε are means over polarisations. The film is free-standing and has that mean ε, and the sunlight is AM1.5G. The sphere is far smaller than the wavelength, and a value for a range is a mean over photon energy. The dip is the lowest clear local minimum from 390 to 750 nm, and its place is only rough.", "These are the figures of the magnetic order that is given, and can change much with that order. The plasma energy and colour can be far off if the moments are false.", "The lowest plasmon is taken as the first energy at which ε₁ rises through zero with an ε₂ under 2, or under 5 if that zero is sharp. The strongest peak of energy loss can lie far higher. Over 8 eV ε₁ often grazes zero, so the plasmon can be many eV wide, and another zero could have counted. Its energy hasn't been tested against measurement."], "caution": "The crystal's structure or ground state is in some doubt; see the notes after the results.", "structure": {"cell": {"a": 4.184, "c": 4.54}, "sites": [["Mg", "1a", 0, 0, 0], ["Zr", "1c", 0.5, 0.5, 0], ["Ti", "2e", 0, 0.5, 0.5], ["N", "1d", 0.5, 0.5, 0.5]], "relaxed_in": "r²SCAN", "starting_structure": "a calculated one from the Alexandria database"}, "values": {"unscreened_plasma_energy_of_free_electrons_eV": 3.06, "least_unscreened_plasma_energy_over_polarisations_eV": 2.94, "polarisation_of_plasmon_and_onset": "along c", "lowest_plasmon_eV": 15.83, "interband_onset_eV": null, "reflectance_percent": {"450 nm": 48, "550 nm": 52, "633 nm": 51, "650 nm": 52}, "permittivity_at_633_nm": {"ε1": 2.5, "ε2": 18}, "dip_in_reflectance": {"wavelength_nm": 450, "reflectance_percent": 48}, "interband_ε2": {"0.5 eV": 36, "0.75 eV": 29, "1 eV": 31, "1.25 eV": 25, "1.5 eV": 23, "2 eV": 18, "3 eV": 14, "5 eV": 6.4}, "colour_CIELAB": {"L*": 77, "a*": -2, "b*": 2, "C*": 3}, "sunlight_absorbed_by_an_opaque_piece_percent": 46, "daylight_through_a_10_nm_film_percent": 24, "width_of_hyperbolic_range_eV": 0.0, "absorption_of_a_small_sphere_in_water_um2_per_um3": {"400 to 700 nm": 15, "700 to 1350 nm": 5.3}, "mean_interband_ε2_from_800_to_2500_nm": 28}, "ground_state": {"method": "r²SCAN", "program": "dft", "energy_above_hull_meV_per_atom": 113, "magnetic_order": "antiferromagnetic", "kind_of_order_is_decided_in_this_method": false}, "notes_on_the_results": {"notes": ["The free electrons' plasma energy is 3.06 eV (2.9 across c and 3.3 along c). The plasmon is given for light polarised along c, where the crystal conducts best. That polarisation's ε₁ first rises through zero at 0.61 eV, but with an ε₂ of 38 that is too damped to count as a plasmon. The lowest zero that is sharp, or has little loss, is the plasmon at 15.83 eV.", "Up to 8 eV, the mean ε₂ of the transitions between bands has a local peak of 9.0 at 6.3 eV. For light polarised along c, the ε₂ of the transitions between bands is already over 1 at 0.3 eV, the lowest energy that is looked at, so no onset is given. A clear window, in which it stays under 1 just above the plasmon, is looked for only where the plasmon lies under 5 eV.", "At 633 nm, by axis, ε is 4.8 + 20i across c and −2.0 + 15i along c.", "The absorption of a small sphere of it in water has no strong, clear peak between 0.5 and 5 eV, but rises to 62 μm² per μm³ by 5 eV. The sphere's plasmon needs ε₁ near −3.5 and a small ε₂.", "From 4.22 eV to 4.79 eV, ε₁ is negative for one polarisation and positive for another, and that is the widest of several such stretches. But to count as hyperbolic it has to be larger in size than ε₂ in both, and no such range is 0.05 eV wide. Within that stretch it comes nearest at 4.44 eV, where ε is 1.7 + 7.1i across c and −1.6 + 5.3i along c.", "The remaining notes are on the crystal's structure and ground state.", "The magnetic order is undecided, since the lowest states are too close to rank with confidence. DFT often gives a metal weak moments that the real one lacks, so this one's may not be real."]}, "run_times": {"this_property": ["r²SCAN single point with independent-particle optics (10 atoms, 576 k-points, 131 bands, k·p interpolation between the k-points, spin-polarised): 59 s on 16 vCPUs (Intel Xeon)."]}}